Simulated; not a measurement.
{"material": "amorphous SiO₂/largely crystalline HfO₂ with an oxide layer of W, at 3.6×10¹⁴ cations/cm²", "family": "thinner and thicker dipole layers between amorphous silica and largely crystalline hafnia", "design": {"dopant": "W", "codopant": null, "share": 50, "cations": 4}, "added_cations_1e14_per_cm2": {"W": 3.63}, "method": "Learned potentials made this structure. NEP89 quenched the two films, and PET-MAD relaxed them, and then, with every mass set to 25 u, melted the middle of the stack at 5000 K, held it at 3200 K for 4.5 ps, cooled it to 1400 K in 9 ps and then to 100 K, and relaxed it. r²SCAN at 500 eV (PAW, Γ point, dipole correction) then relaxed it for up to 12 steps, towards 0.12 eV/Å. Atoms tagged 0 stayed where the potentials put them, and those tagged 2 moved as one body. The undoped stacks' and crystalline oxides' values were calculated beforehand in the DFT code, with the same PAW files. A threshold shift is the vacuum step of a blank, which is the same stack with a layer of HfO₂, less this stack's. The blank's layer has as many cations as this one. What HSE06 adds to the blank is taken from a blank with eight. No cell was tested for whether bonds still join the silica to the hafnia.", "check_against_measurements": "At this dose the method failed its check. With La, Al and Y, mean shifts from the blank were 0.165 V off, where predicting no shift gives 0.166, though the three came out in the measured order. From the stack with no layer, which wasn't the check's zero, they were 0.05 V off. The measured values were interpolated or scaled from other doses, and the other elements and quantities are unchecked at this one. No measured shift was compared for W.", "limits": "There is no silicon channel, gate metal or fixed charge, and the layer was put at the interface by hand. The potentials have no explicit long-range electrostatics. PET-MAD's energies favour large dipoles more than r²SCAN's do, so it probably exaggerates differences between layers. The slab's free faces can set its gap. The melt's height is fixed by an assumed volume for each oxide, which the added thickness mostly repeats.", "note": "This is one small glass. Its step scatters from glass to glass by 0.6 to 1.2 V, depending on the layer, so only the mean of many is a prediction. A state's shares are as the DFT code divides it among the atoms, and another division would give other shares.", "zero_of_the_shifts": "The blank only adds HfO₂ to HfO₂, which should shift nothing, yet its vacuum step lies 0.21 ± 0.05 V from that of the stack with no layer, for an unknown cause. So the zero of these shifts is unsure by about that much, and those from the blank were mostly more negative than the measured ones. This layer's mean shift is negative from the blank and positive from the stack with no layer, so the calculation doesn't show which way it moves a threshold.", "threshold_shift_of_all_cells_V": {"mean": -0.189, "standard_error": 0.075, "cells": 126, "mean_from_the_stack_with_no_layer": 0.023}, "r2SCAN": {"vacuum_step_hafnia_less_silica_eV": -1.337, "slab_gap_eV": 2.945, "highest_filled_state_shares": {"Si": 0.0, "O": 0.93, "Hf": 0.06, "W": 0.0}, "lowest_empty_state_shares": {"Si": 0.0, "O": 0.36, "Hf": 0.04, "W": 0.6}, "threshold_shift_V": -0.602, "largest_force_left_eV_per_angstrom": 0.107, "dopants": {"W": {"effective_coordination_number": 4.51, "oxygen_bond_angstrom": 1.845, "share_of_its_oxygens_on_Si": 0.11, "share_of_its_oxygens_on_Hf": 0.61}}, "Si_O_Si_bridges": 47, "oxygens_on_one_Si": 2, "O_O_bonds": 0}, "structure_from_the_learned_potentials": {"cell_angstrom": [10.5, 10.5, 29.0], "elements": "Si O O Si O O O O O O O O O O Si O O O O Si O Si O Si O O O Si O O Si O Si Si O O O O O Si O O Si Si Si Si Si O O O O O O Si Si O O O Si Si Si Si O O O O O O Si Si O O O O O Hf O O Hf Hf O O O Hf Hf O Hf O Hf O O Hf O O O O O O O O O O Hf Hf O Hf O Hf Hf Hf O O Hf O O O O O O O O Hf O O O O O O Hf O O Hf O Hf Hf O Hf O Hf Hf Hf O O O O O O O W W O O O O W W O O O O", "tags": "0110000011001011011111110101001001100110111010111110011011000011000001101222211212122212221112222212212111211111211122111211212112221111222121221111111111111111", "positions_angstrom": [[5.218, 5.362, 8.125], [1.399, 5.781, 11.576], [8.28, 3.749, 9.415], [4.324, 3.213, 6.236], [1.137, 1.319, 6.052], [6.629, 0.207, 6.254], [0.399, 10.289, 8.206], [4.559, 6.758, 7.566], [2.63, 3.494, 10.488], [2.875, 0.876, 12.74], [2.836, 3.386, 5.594], [2.194, 7.564, 6.782], [0.882, 8.035, 10.003], [7.838, 1.337, 8.372], [1.783, 2.597, 9.452], [9.81, 5.814, 10.119], [4.456, 1.588, 6.365], [9.084, 9.15, 10.016], [7.354, 6.771, 16.75], [9.309, 1.32, 12.129], [5.386, 5.388, 9.749], [3.791, 10.388, 9.308], [4.34, 10.333, 10.805], [6.533, 2.55, 12.062], [0.028, 6.51, 5.634], [9.373, 10.234, 12.428], [10.154, 7.907, 7.787], [0.292, 6.802, 10.943], [5.563, 3.87, 5.36], [4.366, 4.037, 7.659], [1.732, 1.968, 13.192], [4.326, 9.26, 6.414], [7.028, 4.199, 6.062], [9.681, 4.521, 9.166], [9.849, 7.603, 12.018], [3.38, 8.829, 8.778], [7.637, 2.713, 6.27], [5.698, 6.878, 11.928], [0.697, 9.792, 16.149], [1.472, 2.885, 6.331], [3.857, 5.192, 11.953], [7.4, 8.686, 12.215], [6.003, 8.174, 12.861], [0.607, 7.782, 6.464], [2.429, 4.523, 11.752], [0.201, 0.11, 6.585], [8.911, 8.893, 11.656], [5.34, 1.609, 12.659], [0.297, 1.867, 12.461], [9.204, 0.896, 14.953], [4.979, 9.465, 13.024], [1.792, 2.91, 7.922], [9.182, 0.542, 6.273], [5.344, 5.386, 11.39], [7.979, 2.185, 9.69], [9.522, 5.233, 7.683], [6.588, 2.114, 10.5], [2.576, 1.077, 9.427], [10.381, 8.952, 9.019], [7.81, 1.194, 6.77], [5.103, 0.162, 6.806], [3.623, 8.076, 7.353], [0.283, 3.374, 9.646], [9.154, 1.473, 10.53], [5.194, 0.178, 8.414], [0.514, 9.245, 5.75], [6.644, 5.122, 7.357], [0.252, 3.848, 5.858], [9.777, 5.136, 6.096], [4.376, 0.333, 12.326], [2.144, 3.526, 13.01], [8.309, 4.967, 5.374], [9.155, 9.962, 18.112], [5.47, 8.508, 21.815], [5.471, 5.789, 21.631], [1.974, 7.043, 23.212], [1.972, 5.79, 21.631], [3.509, 2.304, 16.447], [8.944, 6.092, 19.504], [5.468, 1.788, 23.204], [7.149, 9.892, 19.768], [3.718, 0.495, 23.569], [3.661, 9.928, 20.051], [7.219, 9.626, 22.101], [0.22, 4.38, 22.118], [1.968, 3.263, 21.822], [3.723, 8.706, 18.383], [7.217, 2.935, 23.638], [8.967, 1.788, 23.207], [8.97, 3.266, 21.826], [0.146, 2.009, 19.784], [3.881, 3.54, 18.022], [5.594, 2.323, 17.902], [7.219, 8.19, 23.635], [1.964, 0.539, 21.618], [8.974, 5.794, 21.637], [8.967, 0.541, 21.618], [1.972, 8.51, 21.814], [0.326, 7.138, 19.775], [0.218, 2.934, 23.64], [5.468, 0.537, 21.617], [9.208, 4.921, 17.725], [3.72, 4.378, 22.111], [1.926, 0.877, 19.594], [0.094, 4.645, 19.929], [5.594, 5.898, 19.531], [3.722, 8.191, 23.633], [2.056, 6.03, 19.458], [5.103, 1.059, 16.386], [0.104, 3.409, 18.309], [7.094, 7.275, 19.412], [3.799, 4.642, 19.929], [5.471, 7.042, 23.214], [3.845, 6.151, 15.424], [3.896, 7.168, 19.659], [3.584, 2.024, 19.451], [7.217, 0.493, 23.574], [3.723, 5.746, 23.586], [2.176, 10.08, 18.054], [9.185, 7.574, 18.036], [1.449, 1.613, 14.755], [3.721, 9.626, 22.097], [7.276, 4.809, 19.98], [5.078, 5.204, 17.653], [7.221, 5.746, 23.591], [2.048, 7.522, 17.966], [8.971, 8.512, 21.823], [0.369, 9.886, 19.984], [8.845, 0.883, 19.536], [5.47, 3.262, 21.819], [0.228, 5.747, 23.594], [1.967, 1.788, 23.205], [7.244, 1.922, 19.89], [5.527, 1.002, 19.566], [7.495, 8.743, 18.004], [8.521, 3.461, 15.65], [0.222, 9.628, 22.099], [0.215, 0.493, 23.574], [8.973, 7.045, 23.219], [0.331, 8.68, 18.351], [7.22, 4.38, 22.116], [8.994, 2.08, 17.701], [3.718, 2.936, 23.635], [0.225, 8.191, 23.633], [1.257, 1.791, 17.566], [3.456, 10.34, 15.749], [5.05, 10.284, 17.991], [1.919, 4.438, 18.069], [1.864, 0.594, 16.229], [8.263, 5.252, 16.025], [8.006, 2.162, 12.708], [5.241, 7.897, 17.191], [6.479, 5.055, 15.278], [6.485, 1.949, 15.217], [5.45, 6.542, 15.852], [8.106, 1.581, 16.048], [9.314, 5.982, 14.917], [6.014, 7.627, 14.419], [6.233, 4.164, 12.054], [7.16, 0.057, 16.698]]}, "structure_after_r2SCAN": {"cell_angstrom": [10.5, 10.5, 29.0], "elements": "Si O O Si O O O O O O O O O O Si O O O O Si O Si O Si O O O Si O O Si O Si Si O O O O O Si O O Si Si Si Si Si O O O O O O Si Si O O O Si Si Si Si O O O O O O Si Si O O O O O Hf O O Hf Hf O O O Hf Hf O Hf O Hf O O Hf O O O O O O O O O O Hf Hf O Hf O Hf Hf Hf O O Hf O O O O O O O O Hf O O O O O O Hf O O Hf O Hf Hf O Hf O Hf Hf Hf O O O O O O O W W O O O O W W O O O O", "tags": "0110000011001011011111110101001001100110111010111110011011000011000001101222211212122212221112222212212111211111211122111211212112221111222121221111111111111111", "positions_angstrom": [[5.218, 5.362, 8.125], [1.424, 5.809, 11.544], [8.317, 3.73, 9.427], [4.324, 3.213, 6.236], [1.137, 1.319, 6.052], [6.629, 0.207, 6.254], [0.399, 10.289, 8.206], [4.559, 6.758, 7.566], [2.697, 3.543, 10.435], [2.958, 0.902, 12.728], [2.836, 3.386, 5.594], [2.194, 7.564, 6.782], [0.89, 8.05, 9.994], [7.838, 1.337, 8.372], [1.818, 2.616, 9.453], [9.816, 5.832, 10.114], [4.456, 1.588, 6.365], [9.098, 9.181, 10.008], [7.863, 7.098, 16.767], [9.404, 1.333, 12.139], [5.429, 5.4, 9.746], [3.802, 10.391, 9.315], [4.382, 10.349, 10.801], [6.605, 2.524, 12.082], [0.028, 6.51, 5.634], [9.43, 10.246, 12.444], [10.154, 7.907, 7.787], [0.3, 6.819, 10.933], [5.563, 3.87, 5.36], [4.366, 4.037, 7.659], [1.852, 2.018, 13.194], [4.326, 9.26, 6.414], [7.028, 4.199, 6.062], [9.702, 4.527, 9.174], [9.86, 7.623, 12.006], [3.38, 8.829, 8.778], [7.637, 2.713, 6.27], [5.823, 6.831, 12.0], [1.211, 10.067, 16.255], [1.472, 2.885, 6.331], [3.89, 5.268, 11.905], [7.414, 8.765, 12.125], [6.09, 8.188, 12.852], [0.607, 7.782, 6.464], [2.478, 4.573, 11.695], [0.201, 0.11, 6.585], [8.945, 8.928, 11.642], [5.464, 1.536, 12.719], [0.396, 1.842, 12.522], [9.644, 1.194, 14.98], [4.983, 9.401, 12.996], [1.792, 2.91, 7.922], [9.182, 0.542, 6.273], [5.402, 5.382, 11.393], [8.034, 2.161, 9.701], [9.522, 5.233, 7.683], [6.656, 2.066, 10.529], [2.589, 1.085, 9.44], [10.381, 8.952, 9.019], [7.81, 1.194, 6.77], [5.103, 0.162, 6.806], [3.623, 8.076, 7.353], [0.327, 3.408, 9.671], [9.241, 1.479, 10.533], [5.194, 0.178, 8.414], [0.514, 9.245, 5.75], [6.644, 5.122, 7.357], [0.252, 3.848, 5.858], [9.777, 5.136, 6.096], [4.441, 0.308, 12.336], [2.208, 3.576, 12.945], [8.309, 4.967, 5.374], [9.686, 10.279, 18.2], [6.021, 8.854, 21.878], [6.023, 6.134, 21.694], [2.525, 7.389, 23.276], [2.524, 6.135, 21.694], [3.975, 2.563, 16.549], [9.476, 6.421, 19.561], [6.019, 2.134, 23.267], [7.685, 10.218, 19.829], [4.27, 0.84, 23.632], [4.225, 10.253, 20.111], [7.77, 9.971, 22.164], [0.772, 4.726, 22.182], [2.519, 3.609, 21.885], [4.247, 9.012, 18.447], [7.768, 3.281, 23.702], [9.518, 2.134, 23.27], [9.521, 3.612, 21.889], [0.676, 2.352, 19.855], [4.409, 3.835, 18.097], [6.102, 2.61, 17.946], [7.77, 8.535, 23.698], [2.515, 0.885, 21.681], [9.525, 6.14, 21.7], [9.518, 0.887, 21.681], [2.523, 8.856, 21.878], [0.853, 7.471, 19.84], [0.769, 3.28, 23.703], [6.02, 0.883, 21.68], [9.736, 5.253, 17.776], [4.271, 4.724, 22.174], [2.448, 1.203, 19.654], [0.628, 4.983, 19.982], [6.131, 6.222, 19.599], [4.273, 8.537, 23.697], [2.58, 6.347, 19.521], [5.596, 1.353, 16.431], [0.634, 3.735, 18.367], [7.61, 7.605, 19.441], [4.348, 4.955, 19.986], [6.022, 7.387, 23.277], [4.32, 6.202, 15.575], [4.429, 7.479, 19.725], [4.118, 2.337, 19.524], [7.768, 0.839, 23.637], [4.275, 6.092, 23.649], [2.728, 10.406, 18.118], [9.711, 7.892, 18.089], [1.807, 1.837, 14.812], [4.272, 9.972, 22.16], [7.825, 5.152, 20.049], [5.668, 5.462, 17.739], [7.772, 6.092, 23.654], [2.575, 7.831, 18.043], [9.522, 8.858, 21.886], [0.925, 10.218, 20.043], [9.374, 1.227, 19.596], [6.022, 3.608, 21.883], [0.779, 6.093, 23.657], [2.518, 2.134, 23.269], [7.761, 2.239, 19.933], [6.052, 1.29, 19.614], [8.032, 9.08, 18.06], [9.058, 3.785, 15.7], [0.773, 9.974, 22.162], [0.767, 0.839, 23.638], [9.524, 7.39, 23.282], [0.858, 8.999, 18.414], [7.771, 4.726, 22.179], [9.511, 2.4, 17.749], [4.269, 3.281, 23.698], [0.776, 8.536, 23.696], [1.746, 2.089, 17.632], [3.943, 10.651, 15.761], [5.585, 10.56, 18.024], [2.454, 4.744, 18.144], [2.357, 0.893, 16.29], [8.796, 5.586, 16.073], [8.103, 2.187, 12.703], [5.674, 8.138, 17.21], [7.02, 5.322, 15.341], [6.97, 2.273, 15.277], [5.9, 6.731, 15.946], [8.599, 1.922, 16.099], [9.852, 6.302, 14.964], [6.3, 7.772, 14.43], [6.238, 4.123, 12.055], [7.689, 0.393, 16.782]]}, "run_times": ["melt and quench of 2 cells with the learned potential PET-MAD, 64 runs (160 atoms): 2,167 to 4,503 s each on 4 vCPUs (AMD EPYC, Intel Xeon).", "r²SCAN relaxation, 128 runs (160 atoms): 120 to 863 s each on 16 vCPUs (AMD EPYC, Intel Xeon).", "HSE06 single point, 4 runs (160 atoms): 440 to 1,287 s each on 16 vCPUs (AMD EPYC, Intel Xeon)."]}